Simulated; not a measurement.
{"formula": "Sr2AgZn4Sn3", "space_group": "P-4m2", "property": "relaxed structure and formation energy", "method": {"name": "r²SCAN", "program": "dft", "known_error": "On alloys and other crystals with few anions or none in our tests, it missed measured formation enthalpies by 0.05 eV per atom and volumes by 1.5% on average. Its competing phases and elements may have used any of our builds. Put on one zero, their energies agreed within 0.13 meV per atom in nine of ten, but about one magnetic run in fifty ended in another state."}, "notes": ["A learned potential took the relaxation's first steps, and DFT finished it. No distortion of lower symmetry was looked for, except any that an order of spins or orbitals brings, so the crystal may be unstable against one.", "The values with spin–orbit coupling rest on a further run, with no atom moved. All the others leave it out.", "The hull is built from a list of measured and predicted phases of these elements, in the same method. Most of those were relaxed by a learned potential and then loosely by DFT, which in a few left the potential's cell as it was.", "In our tests the cohesive energies of 22 transition metals missed by 0.4 eV per atom on average, and a compound carries its elements' errors in proportion.", "The states at the Fermi level are averaged over about 0.1 eV.", "A label such as Zn1 counts that element's sites, in the structure's order.", "The formation energy is relative to fcc Sr (ferromagnetic in r²SCAN, unlike the real metal; the moments lower that metal by about 8 meV per Sr atom), fcc Ag, hcp Zn and grey Sn.", "Our list of phases has no other structure of this formula, so none was compared.", "r²SCAN puts grey tin, the reference for Sn, about 0.1 eV per atom too far below white tin, the metal (against the real difference in Mehl et al., arXiv:2010.07168). So a metal's formation energy can be about 0.1 eV too high for each Sn atom, as our fit to measured intermetallics also finds, with a wide scatter. That changes its energy above the hull only where elemental Sn is a competing phase."], "structure": {"cell": {"a": 4.509, "c": 11.423}, "sites": [["Sr", "2g", 0, 0.5, 0.2503], ["Ag", "1a", 0, 0, 0], ["Zn", "1c", 0.5, 0.5, 0.5], ["Zn", "1d", 0, 0, 0.5], ["Zn", "2g", 0, 0.5, 0.8679], ["Sn", "1b", 0.5, 0.5, 0], ["Sn", "2g", 0, 0.5, 0.6358]], "relaxed_in": "r²SCAN", "before_relaxation": {"source": "a calculated one from the Alexandria database", "space_group": "P-4m2", "cell": {"a": 4.52, "c": 11.684}, "sites": [["Sr", "2g", 0, 0.5, 0.2488], ["Ag", "1a", 0, 0, 0], ["Zn", "1c", 0.5, 0.5, 0.5], ["Zn", "1d", 0, 0, 0.5], ["Zn", "2g", 0, 0.5, 0.8661], ["Sn", "1b", 0.5, 0.5, 0], ["Sn", "2g", 0, 0.5, 0.6372]]}}, "values": {"formation_energy_eV_per_atom": -0.383, "energy_above_hull_meV_per_atom": 19, "cohesive_energy_eV_per_atom": 2.6, "band_gap_eV": 0.0, "states_at_fermi_level_per_eV_per_atom": 0.3, "unenhanced_sommerfeld_coefficient_mJ_per_K2_per_mol_of_atoms": 0.7, "density_g_per_cm3": 6.44, "volume_Å3_per_atom": 23.23, "magnetic_order": "none", "formation_energy_with_spin_orbit_eV_per_atom": -0.384, "band_gap_with_spin_orbit_eV": 0.0, "states_at_fermi_level_with_spin_orbit_per_eV_per_atom": 0.3, "dimensions_of_bonding": 3, "is_polar": false, "nearest_neighbours_Å": {"Zn–Sn": 2.65, "Ag–Zn": 2.71, "Sr–Sn": 3.44}, "neighbours": {"Sr": "6 Sn (4 at 3.44 and 2 at 3.64 Å), 8 Zn (4 at 3.46 and 4 at 3.64 Å) and 2 Ag at 3.64 Å", "Ag": "4 Zn at 2.71 Å, 4 Sn at 3.19 Å and 4 Sr at 3.64 Å [distorted cuboctahedron]", "Zn1 and Zn2": "4 Sn at 2.74 Å, 4 Zn at 3.19 Å and 4 Sr at 3.64 Å", "Zn3": "3 Sn (1 at 2.65 and 2 at 2.71 Å), 2 Ag at 2.71 Å and 4 Sr at 3.46 Å", "Sn1": "4 Zn at 2.71 Å, 4 Ag at 3.19 Å and 4 Sr at 3.64 Å [distorted cuboctahedron]", "Sn2": "5 Zn (1 at 2.65 and 4 at 2.74 Å) and 4 Sr at 3.44 Å"}, "lowest_mixture_of_other_formulas": [{"formula": "Sr4Zn51", "space_group": "R-3", "share_of_atoms": 0.384, "formation_energy_eV_per_atom": -0.219, "structure_is_from": "the Materials Project"}, {"formula": "SrAg2Sn2", "space_group": "I4/mmm", "share_of_atoms": 0.25, "formation_energy_eV_per_atom": -0.381, "structure_is_from": "the Materials Project"}, {"formula": "SrSn2", "space_group": "P6_3mc", "share_of_atoms": 0.234, "formation_energy_eV_per_atom": -0.604, "structure_is_by_analogy": true}, {"formula": "SrZnSn", "space_group": "P6_3/mmc", "share_of_atoms": 0.133, "formation_energy_eV_per_atom": -0.62, "structure_is_from": "the Materials Project"}], "energy_above_that_mixture_meV_per_atom": 19}, "notes_on_the_results": {"notes": ["No lower state came from starting with parallel spins."]}, "run_times": {"relaxation_and_ground_state": ["The learned potential PET-MAD, first guess at the structure, which DFT may not use (10 atoms): 12 s on 4 vCPUs (Intel Xeon).", "r²SCAN single point, 5 runs (10 atoms): from 11 s (128 k-points, light settings) to 26 s (384 k-points) on 4 vCPUs (AMD EPYC), summing to 87 s.", "r²SCAN relaxation, 2 runs (10 atoms, 5 steps): 13 s (192 k-points) and 17 s (384 k-points) on 16 vCPUs (AMD EPYC).", "r²SCAN single point with band energies (10 atoms, 196 k-points, bands at 111 k-points): 13 s on 16 vCPUs (AMD EPYC).", "r²SCAN single point with density of states (10 atoms, 147 k-points, 1,176-point k-mesh for the density of states): 11 s on 16 vCPUs (AMD EPYC).", "r²SCAN+SOC single point with density of states (10 atoms, 147 k-points, 1,176-point k-mesh for the density of states): 48 s on 16 vCPUs (AMD EPYC).", "Together these used 34 vCPU-minutes."]}}